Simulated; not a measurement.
{"formula": "GeF3", "space_group": "Fm-3m", "property": "spin–orbit splittings at the band edges", "method": {"name": "r²SCAN with spin–orbit coupling", "program": "dft", "known_error": "In our tests on 11 semiconductors with no atom heavier than tellurium, r²SCAN's split-off energies were typically 5% under the measured ones (in Carrier and Wei, arXiv:cond-mat/0403409), while its gaps are usually too narrow, and its spin splittings have had only one test against measurement (Sakano et al., arXiv:1205.3005)."}, "notes": ["The bands, and so the gap, were made self-consistent with spin–orbit coupling, with no atom moved.", "The crystal has an inversion, which with time reversal keeps every level twofold, so no band's spins are split.", "The remaining notes are on the crystal's structure and ground state.", "The gap of a halide in r²SCAN is typically 25 to 35% too narrow, by our tests."], "caution": "The crystal's structure or ground state is in some doubt; see the notes after the results.", "values": {"r²SCAN_gap_without_the_coupling_eV": 4.28, "r²SCAN_gap_with_the_coupling_eV": 4.27, "valence_top_at": "X", "conduction_bottom_at": "L", "valence_spin_splitting_meV": 0, "valence_spin_splitting_coefficient_α_eV_Å": 0, "conduction_spin_splitting_meV": 0, "conduction_spin_splitting_coefficient_α_eV_Å": 0}, "structure": {"cell": {"a": 8.053}, "sites": [["Ge", "4a", 0, 0, 0], ["Ge", "4b", 0.5, 0.5, 0.5], ["F", "24e", 0.2241, 0, 0]], "relaxed_in": "r²SCAN", "starting_structure": "a calculated one, made by putting other elements into a structure from the Materials Project or the Crystallography Open Database and relaxing it with the learned potential PET-OMat"}, "ground_state": {"method": "r²SCAN", "program": "dft", "energy_above_hull_meV_per_atom": 34, "magnetic_order": "none"}, "notes_on_the_results": {"notes": ["Without the coupling, neither edge is a threefold level that lies clear of the other bands, so no split-off energy is given.", "The remaining notes are on the crystal's structure and ground state.", "Only estimates put some other structures of this formula higher, so one may still be lower. They rest partly on a stored DFT result in the DFT code's r²SCAN+rVV10, shifted by a fit to the scale of the DFT code's r²SCAN, and partly on a structure that a learned potential relaxed, and DFT didn't."]}, "run_times": {"this_property": ["r²SCAN+SOC single point with band energies (8 atoms, 4×4×4 k-mesh, with a search for the band edges over many further k-points): 6 s on 16 vCPUs (AMD EPYC)."]}}